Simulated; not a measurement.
{"formula": "Ti9NbAl2", "space_group": "P4/mmm", "property": "orbital make-up of the electronic states", "method": {"name": "r²SCAN, with Löwdin's projections of the states", "program": "our DFT code", "known_error": "In our tests on 61 crystals, our DFT code and VASP agreed within 0.05 eV on a centre and 1 point on a share nine times in ten, but another choice of orbitals often changes a share by 10 to 60% of itself, and typically moves a centre by 0.1 eV, or by 0.3 for an early metal's d and 0.7 for a metal's p."}, "notes": ["Our DFT code projects the states on free atoms' orbitals, made orthogonal by Löwdin's method, and our own script averages over energy, so counts and shares are approximate.", "A shell's centre is the mean energy of the middle 80% of its filled states, over all its element's atoms, and its marks are the means around their 10% and 90% points. Its count includes its share of the bonds, so a formally empty shell has one too.", "Energies are from the Fermi level, and states are counted down to −17 eV. A shell may have gaps between its marks, so its centre is a mean and needn't be a level. Weight in a distant band can pull a mark far out, and the centre too.", "Densities of states are of both spins, and are converged to about 5%, except beside narrow peaks and in dips. Those at the Fermi level are averaged over about 0.1 eV, so beside a steep edge they take in its tail.", "The rest of the states lies in shells that aren't named, such as most elements' outer s, or in no orbital, as between the atoms. Most metals' empty p shells aren't projected on, so their neighbours' counts and shares take in part of that weight."], "caution": "The crystal's structure or ground state is in some doubt; see the notes after the results.", "structure": {"cell": {"a": 4.054, "c": 12.332}, "sites": [["Ti", "1a", 0, 0, 0], ["Ti", "2e", 0, 0.5, 0.5], ["Ti", "2g", 0, 0, 0.3379], ["Ti", "4i", 0, 0.5, 0.172], ["Nb", "1c", 0.5, 0.5, 0], ["Al", "2h", 0.5, 0.5, 0.3351]], "relaxed_in": "r²SCAN", "starting_structure": "a calculated one from the Alexandria database"}, "values": {"filled_shells": {"Ti 3d": {"electrons_per_atom": 2.9, "centre_eV": -1.28, "lower_mark_eV": -2.9, "upper_mark_eV": -0.2}, "Nb 4d": {"electrons_per_atom": 4.5, "centre_eV": -1.74, "lower_mark_eV": -3.0, "upper_mark_eV": -0.5}, "Al 3p": {"electrons_per_atom": 2.7, "centre_eV": -2.46, "lower_mark_eV": -4.4, "upper_mark_eV": -1.0}}, "states_at_the_fermi_level_per_eV_per_atom": 1.14, "mean_states_per_eV_per_atom_in_ranges_from_the_fermi_level": {"−1.5 to 0 eV": 1.14, "−0.3 to 0 eV": 1.27, "0 to 0.3 eV": 1.1, "0 to 1.5 eV": 1.16}, "shares_at_the_fermi_level_percent": {"Ti 3d": 79, "Nb 4d": 7, "Al 3p": 4, "the rest": 10}, "states_at_the_fermi_level_per_eV_per_atom_of_its_element": {"Ti 3d": 1.2, "Nb 4d": 0.96, "Al 3p": 0.28}}, "ground_state": {"method": "r²SCAN", "program": "our DFT code", "energy_above_hull_meV_per_atom": 63, "magnetic_order": "antiferromagnetic"}, "notes_on_the_results": {"notes": ["Within 1.5 eV of the Fermi level the density of states, per eV and atom and averaged over about 0.1 eV, is highest (1.50) at +0.50 eV. It stays above half of that from −2.23 to +1.03 eV, which reaches beyond those 1.5 eV. Within 1.5 eV of the Fermi level it is lowest (0.61) at +1.10 eV.", "The remaining notes are on the crystal's structure and ground state.", "DFT often gives a metal weak moments that the real one lacks, so this one's may not be real."]}, "run_times": {"this_property": ["Our DFT code, r²SCAN single point with density of states (12 atoms, 243 k-points, 1,536-point k-mesh for the density of states, spin-polarised): 2.4 min on 16 vCPUs (Intel Xeon)."]}}